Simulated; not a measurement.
{"formula": "C7H14ClN10O6Sm", "space_group": "P-1", "property": "band gap", "method": {"name": "HSE06, without phonons or spin–orbit coupling", "program": "our DFT code", "known_error": "In our tests on crystals other than halides to which it gave 4 to 6 eV, HSE06 missed 14 measured band gaps by 0.4 eV on average, nearly always too narrow, and 28 edges of absorption by as much, either way."}, "notes": ["Real 4f levels can lie within the gap, and absorb light below it.", "Coordinates of k are in the reciprocal axes of the conventional cell.", "The remaining notes are on the crystal's structure and ground state.", "Sm is calculated as trivalent, with its 4f electrons held in the core, so their moment and levels are left out. Its PAW file is pslibrary's, regenerated with an added f projector that was set by agreement with VASP.", "Sm's empty 4f level may really lie below the conduction band, and narrow the gap."], "structure": {"cell": {"a": 8.777, "b": 9.827, "c": 9.984, "alpha": 65.16, "beta": 85.29, "gamma": 71.36}, "sites": [["Sm", "2i", 0.1095, 0.1759, 0.0605], ["C", "2i", 0.0866, 0.548, 0.7975], ["C", "2i", 0.1238, 0.0405, 0.7784], ["C", "2i", 0.1744, 0.6359, 0.6682], ["C", "2i", 0.2413, 0.102, 0.6672], ["C", "2i", 0.3009, 0.5893, 0.0327], ["C", "2i", 0.3293, 0.4419, 0.5627], ["C", "2i", 0.3705, 0.912, 0.5499], ["O", "2i", -0.009, 0.6284, 0.8571], ["O", "2i", 0.0725, 0.9379, 0.7722], ["O", "2i", 0.0869, 0.0994, 0.871], ["O", "2i", 0.1212, 0.4022, 0.837], ["O", "2i", 0.1626, 0.691, 0.0686], ["O", "2i", 0.2694, 0.8989, 0.1341], ["N", "2i", 0.1183, 0.6369, 0.4332], ["N", "2i", 0.1852, 0.1342, 0.4193], ["N", "2i", 0.1825, 0.5523, 0.362], ["N", "2i", 0.21, 0.5701, 0.5605], ["N", "2i", 0.2357, 0.054, 0.3419], ["N", "2i", 0.2687, 0.0473, 0.5516], ["N", "2i", 0.3126, 0.4303, 0.4367], ["N", "2i", 0.3511, 0.915, 0.4173], ["N", "2i", 0.4467, 0.3493, 0.6699], ["N", "2i", 0.4692, 0.794, 0.6635], ["H", "2i", 0.1031, 0.7595, 0.6126], ["H", "2i", 0.1503, 0.6346, 0.1772], ["H", "2i", 0.1918, 0.2301, 0.6152], ["H", "2i", 0.217, 0.8375, 0.1092], ["H", "2i", 0.2883, 0.6289, 0.7122], ["H", "2i", 0.2772, 0.4833, 0.0417], ["H", "2i", 0.3561, 0.0694, 0.7261], ["H", "2i", 0.3282, 0.6556, 0.9201], ["H", "2i", 0.3678, 0.8917, 0.0803], ["H", "2i", 0.4041, 0.556, 0.1072], ["H", "2i", 0.4166, 0.3292, 0.7754], ["H", "2i", 0.4435, 0.2881, 0.3629], ["H", "2i", 0.4976, 0.8161, 0.7475], ["H", "2i", 0.473, 0.7451, 0.3435], ["Cl", "2i", 0.4301, 0.1756, 0.0434]], "relaxed_in": "r²SCAN+rVV10", "starting_structure": "a measured one from the Crystallography Open Database"}, "values": {"band_gap_eV": 5.34, "gap_type": "indirect, but nearly direct", "valence_top_at": "zone-boundary point k = (0.5, 0, 0)", "conduction_bottom_at": "Γ", "least_direct_gap_eV": 5.36, "least_direct_gap_at": "zone-boundary point k = (0, 0, 0.5)"}, "ground_state": {"method": "r²SCAN+rVV10", "program": "our DFT code", "energy_above_hull_meV_per_atom": 209, "band_gap_eV": 4.24, "magnetic_order_without_4f_moments": "none"}, "run_times": {"this_property": ["Our DFT code, HSE06 single point with band energies (78 atoms, 8 k-points, bands at 5 k-points): 5.6 min on 32 vCPUs (AMD EPYC)."]}}